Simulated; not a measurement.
{"formula": "ZnIn2S4", "space_group": "P-42m", "property": "effective masses", "method": {"name": "r²SCAN without spin–orbit coupling or phonons, as the bare bands' conductivity masses, averaged over each edge's carriers at 300 K", "program": "The DFT code and BoltzTraP2 26.3.1", "known_error": "In our tests against HSE06 with spin–orbit coupling, r²SCAN's mean masses were 8% off for the electrons of 12 semiconductors and 13% off for the holes of nine, which were mostly too light."}, "notes": ["A carrier's mass is the harmonic mean over directions.", "The distance to the next band is the least at one k-point, among the states within 0.1 eV of the edge.", "Spin–orbit coupling on its heavy atoms can change the masses markedly.", "Spin–orbit coupling splits a degenerate valence top, and can make the holes' density-of-states mass lighter.", "The remaining notes are on the crystal's structure and ground state.", "The gap in r²SCAN is typically 20 to 30% too narrow, by our tests."], "caution": "The crystal's structure or ground state is in some doubt; see the notes after the results.", "values": {"electron_mass_mₑ": 0.22, "electron_masses_by_direction_mₑ": {"in the ab plane": 0.21, "along c": 0.23}, "electron_density_of_states_mass_mₑ": 0.21, "effective_density_of_conduction_states_at_300_K_per_cm3": 2.4e+18, "conduction_bottom_at": "Γ", "distance_to_the_next_conduction_band_eV": 1.36, "hole_mass_mₑ": 1.0, "hole_masses_by_direction_mₑ": {"in the ab plane": 1.0, "along c": 1.1}, "hole_density_of_states_mass_mₑ": 2.2, "effective_density_of_valence_states_at_300_K_per_cm3": 8.4e+19, "valence_top_at": "Γ", "distance_to_the_next_valence_band_eV": 0.0}, "structure": {"cell": {"a": 5.578, "c": 5.421}, "sites": [["Zn", "1a", 0, 0, 0], ["In", "2f", 0.5, 0, 0.5], ["S", "4n", 0.2555, 0.2555, 0.223]], "relaxed_in": "r²SCAN", "starting_structure": "a calculated one from the Alexandria database"}, "ground_state": {"method": "r²SCAN", "program": "dft", "energy_above_hull_meV_per_atom": 13, "magnetic_order": "none"}, "notes_on_the_results": {"notes": ["Two bands meet at the valence top, to within 5 meV.", "The remaining notes are on the crystal's structure and ground state.", "Another structure of this formula, one from the Materials Project in space group Fd-3m, lies 13 meV per atom below the crystal."]}, "run_times": {"this_property": ["r²SCAN single point with band energies, 2 runs (7 atoms, 48 k-points): 12 s (bands at 45 k-points) and 17 s (bands at 156 k-points) on 4 vCPUs (Intel Xeon).", "r²SCAN single point with band energies, 4 runs (7 atoms, 48 k-points): from 5 s (bands at 215 k-points) to 14 s (bands at 320 k-points) on 16 vCPUs, summing to 38 s.", "BoltzTraP2, band interpolation and Boltzmann transport (7 atoms, 4 bands, 641 irreducible k-points): 22 s on 4 vCPUs (Intel Xeon).", "Together these used 14 vCPU-minutes."]}}